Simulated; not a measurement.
{"formula": "Al3BN4", "space_group": "Cm", "property": "relaxed structure and formation energy", "method": {"name": "r²SCAN", "program": "dft", "known_error": "On compounds other than oxides and halides in our tests, it missed measured formation enthalpies by 0.06 eV per atom and volumes by 1.6% on average. Its competing phases and elements may have used one too. Put on one zero, their energies agreed within 0.13 meV per atom in nine of ten, but about one magnetic run in fifty ended in another state."}, "notes": ["A learned potential took the relaxation's first steps, and DFT finished it. No distortion of lower symmetry was looked for, except any that an order of spins or orbitals brings, so the crystal may be unstable against one.", "The hull is built from a list of measured and predicted phases of these elements, in the same method. Most of those were relaxed by a learned potential and then loosely by DFT, which in a few left the potential's cell as it was.", "A label such as Al1 counts that element's sites, in the structure's order.", "The formation energy is relative to fcc Al, α-rhombohedral B and N₂ molecules.", "The gap in r²SCAN is typically 20 to 30% too narrow, by our tests."], "structure": {"cell": {"a": 10.835, "b": 2.993, "c": 5.17, "beta": 117.64}, "sites": [["Al", "2a", 0, 0, 0], ["Al", "2a", 0.2391, 0, 0.5791], ["Al", "2a", 0.4838, 0, 0.4781], ["B", "2a", 0.7332, 0, 0.0493], ["N", "2a", 0.0495, 0, 0.3857], ["N", "2a", 0.2869, 0, 0.2625], ["N", "2a", 0.5668, 0, 0.8904], ["N", "2a", 0.7998, 0, 0.8281]], "relaxed_in": "r²SCAN", "before_relaxation": {"source": "an ordered model of a disordered alloy, made by putting other elements into a structure from the Materials Project or the Crystallography Open Database and relaxing it with the learned potential PET-OMat", "space_group": "Cm", "cell": {"a": 10.898, "b": 3.013, "c": 5.206, "beta": 117.62}, "sites": [["Al", "2a", 0, 0, 0], ["Al", "2a", 0.2388, 0, 0.5781], ["Al", "2a", 0.4832, 0, 0.4777], ["B", "2a", 0.7329, 0, 0.0484], ["N", "2a", 0.049, 0, 0.3854], ["N", "2a", 0.2859, 0, 0.2599], ["N", "2a", 0.5669, 0, 0.8902], ["N", "2a", 0.7994, 0, 0.8286]]}}, "values": {"formation_energy_eV_per_atom": -1.309, "energy_above_hull_meV_per_atom": 259, "cohesive_energy_eV_per_atom": 5.82, "band_gap_eV": 4.51, "gap_is_direct": true, "least_direct_gap_eV": 4.51, "density_g_per_cm3": 3.3, "volume_Å3_per_atom": 9.28, "magnetic_order": "none", "dimensions_of_bonding": 3, "is_polar": true, "nearest_neighbours_Å": {"B–N": 1.6, "Al–N": 1.81}, "neighbours": {"Al1 and Al2": "4 N at 1.81 to 1.93 Å [AlN₄ tetrahedron, angles 102 to 116°]", "Al3": "4 N (2 at 1.81 and 2 at 1.89 Å) [AlN₄ tetrahedron, angles 105 to 119°]", "B": "4 N (1 at 1.60, 1 at 1.61 and 2 at 1.79 Å)", "N1": "4 Al (3 at 1.81 and 1 at 1.82 Å)", "N2": "2 B at 1.79 Å and 2 Al at 1.89 and 1.93 Å", "N3 and N4": "1 B at 1.60 to 1.61 Å and 3 Al at 1.86 to 1.92 Å"}, "shortest_distances_of_other_pairs_Å": {"Al–Al": 2.91}, "lowest_mixture_of_other_formulas": [{"formula": "AlN", "space_group": "P6_3mc", "share_of_atoms": 0.75, "formation_energy_eV_per_atom": -1.631, "structure_is_from": "the Materials Project"}, {"formula": "BN", "space_group": "P6_3/mmc", "share_of_atoms": 0.25, "formation_energy_eV_per_atom": -1.379, "structure_is_from": "the Materials Project"}], "energy_above_that_mixture_meV_per_atom": 259}, "notes_on_the_results": {"notes": ["Through their 4 N, Al1 and Al3 each share corners with 9 Al (Al–N–Al 100 to 111°) and 3 B. Through its 4 N, Al2 shares corners with 8 Al (Al–N–Al 100 to 110°) and 4 B. Through its 4 N, B shares corners with 10 Al and 2 B (B–N–B 114°).", "Another structure of this formula, one from the Materials Project in space group P-43m, lies 1 meV per atom above the crystal, which counts as a tie, and has nearly the same volume.", "No moments survive from a start with parallel spins.", "The band gap is direct, at Γ."]}, "run_times": {"relaxation_and_ground_state": ["The learned potential PET-MAD, first guess at the structure, which DFT may not use (8 atoms): 14 s on 4 vCPUs (AMD EPYC).", "r²SCAN single point, 2 runs (8 atoms): 5 s (135 k-points, spin-polarised) and 6 s (512 k-points) on 4 vCPUs (AMD EPYC).", "r²SCAN relaxation (8 atoms, 135 k-points, 5 steps): 4 s on 4 vCPUs (AMD EPYC).", "r²SCAN single point with band energies, 3 runs (8 atoms, 135 k-points): from 4 s (bands at 5 k-points) to 7 s (bands at 214 k-points) on 4 vCPUs (AMD EPYC), summing to 15 s.", "Together these used 2.9 vCPU-minutes."]}}